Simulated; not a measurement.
{"formula": "Ca2AgGaN", "space_group": "P2_1/m", "property": "orbital make-up of the electronic states", "method": {"name": "r²SCAN, with Löwdin's projections of the states", "program": "our DFT code", "known_error": "In our tests on 61 crystals, our DFT code and VASP agreed within 0.05 eV on a centre and 1 point on a share nine times in ten, but another choice of orbitals often changes a share by 10 to 60% of itself, and typically moves a centre by 0.1 eV, or by 0.3 for an early metal's d and 0.7 for a metal's p."}, "notes": ["Our DFT code projects the states on free atoms' orbitals, made orthogonal by Löwdin's method, and our own script averages over energy, so counts and shares are approximate.", "A shell's centre is the mean energy of the middle 80% of its filled states, over all its element's atoms, and its marks are the means around their 10% and 90% points. Its count includes its share of the bonds, so a formally empty shell has one too.", "What a shell has below the lowest energy that is counted, as in the 2s bands of N, O and F, is left out, so its count can be short.", "Energies are from the Fermi level, and states are counted down to −12 eV, or −17 for Ga 4s. A shell may have gaps between its marks, so its centre is a mean and needn't be a level. Weight in a distant band can pull a mark far out, and the centre too.", "Densities of states are of both spins, and are converged to about 5%, except beside narrow peaks and in dips. Those at the Fermi level are averaged over about 0.1 eV, so beside a steep edge they take in its tail.", "The rest of the states lies in shells that aren't named, such as most elements' outer s, or in no orbital, as between the atoms. Most metals' empty p shells aren't projected on, so their neighbours' counts and shares take in part of that weight.", "The empty d shell of Ca is projected on for the shares, and not for the counts.", "The d shell of Ca is wide enough to take in part of the neighbours' states, so its weight at the Fermi level can be too high."], "values": {"filled_shells": {"Ag 4d": {"electrons_per_atom": 9.9, "centre_eV": -4.83, "lower_mark_eV": -5.4, "upper_mark_eV": -4.2}, "Ga 4s": {"electrons_per_atom": 1.2, "centre_eV": -6.13, "lower_mark_eV": -11.1, "upper_mark_eV": -1.4}, "Ga 4p": {"electrons_per_atom": 2.0, "centre_eV": -3.33, "lower_mark_eV": -6.8, "upper_mark_eV": -0.7}, "N 2p": {"electrons_per_atom": 4.7, "centre_eV": -3.05, "lower_mark_eV": -4.8, "upper_mark_eV": -1.9}}, "states_at_the_fermi_level_per_eV_per_atom": 0.28, "mean_states_per_eV_per_atom_in_ranges_from_the_fermi_level": {"−1.5 to 0 eV": 0.27, "−0.3 to 0 eV": 0.28, "0 to 0.3 eV": 0.35, "0 to 1.5 eV": 0.25}, "shares_at_the_fermi_level_percent": {"Ca 3d": 38, "Ga 4p": 19, "N 2p": 7, "Ga 4s": 4, "Ag 4d": 2, "the rest": 30}, "states_at_the_fermi_level_per_eV_per_atom_of_its_element": {"Ca 3d": 0.27, "Ag 4d": 0.028, "Ga 4s": 0.051, "Ga 4p": 0.27, "N 2p": 0.1}}, "structure": {"cell": {"a": 7.394, "b": 3.621, "c": 8.139, "beta": 115.34}, "sites": [["Ca", "2e", 0.1807, 0.25, 0.1615], ["Ca", "2e", 0.7344, 0.25, 0.1723], ["Ag", "2e", 0.4265, 0.25, 0.5999], ["Ga", "2e", 0.9169, 0.25, 0.5724], ["N", "2e", 0.0469, 0.25, 0.8357]], "relaxed_in": "r²SCAN", "starting_structure": "a calculated one from the Alexandria database"}, "ground_state": {"method": "r²SCAN", "program": "our DFT code", "energy_above_hull_meV_per_atom": 73, "magnetic_order": "none"}, "notes_on_the_results": {"notes": ["Within 1.5 eV of the Fermi level the density of states, per eV and atom and averaged over about 0.1 eV, is highest (0.45) at the upper end of that range. Within 1.5 eV of the Fermi level it is lowest (0.11) at +0.60 eV."]}, "run_times": {"this_property": ["Our DFT code, r²SCAN single point with density of states, 2 runs (10 atoms, 300 k-points, 1,620-point k-mesh for the density of states): 27 to 38 s each on 16 vCPUs (AMD EPYC).", "Of these, the runs added for the analysis of the shells (methods run: r²SCAN) used 7.2 vCPU-minutes.", "Of these, the runs added for the analysis of the Fermi level (methods run: r²SCAN) used 10 vCPU-minutes.", "A calculation may also rest on runs that weren't added for it."]}}